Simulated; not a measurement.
{"formula": "La2Ir4GaSi3", "space_group": "P-4m2", "property": "relaxed structure and formation energy", "method": {"name": "r²SCAN", "program": "dft", "known_error": "On alloys and other crystals with few anions or none in our tests, it missed measured formation enthalpies by 0.05 eV per atom and volumes by 1.5% on average. Its competing phases and elements may have used any of our builds. Put on one zero, their energies agreed within 0.13 meV per atom in nine of ten, but about one magnetic run in fifty ended in another state."}, "notes": ["A learned potential took the relaxation's first steps, and DFT finished it. No distortion of lower symmetry was looked for, except any that an order of spins or orbitals brings, so the crystal may be unstable against one.", "The values with spin–orbit coupling rest on a further run, with no atom moved. All the others leave it out.", "The hull is built from a list of measured and predicted phases of these elements, in the same method. Most of those were relaxed by a learned potential and then loosely by DFT, which in a few left the potential's cell as it was.", "In our tests the cohesive energies of 22 transition metals missed by 0.4 eV per atom on average, and a compound carries its elements' errors in proportion.", "The states at the Fermi level are averaged over about 0.1 eV.", "A label such as Ir1 counts that element's sites, in the structure's order.", "The formation energy is relative to double hcp La, fcc Ir, α-Ga and diamond Si.", "Our list of phases has no other structure of this formula, so none was compared."], "structure": {"cell": {"a": 4.204, "c": 10.094}, "sites": [["La", "2g", 0, 0.5, 0.2541], ["Ir", "1a", 0, 0, 0], ["Ir", "1b", 0.5, 0.5, 0], ["Ir", "2g", 0, 0.5, 0.6346], ["Ga", "1c", 0.5, 0.5, 0.5], ["Si", "1d", 0, 0, 0.5], ["Si", "2g", 0, 0.5, 0.8751]], "relaxed_in": "r²SCAN", "before_relaxation": {"source": "a calculated one from the Alexandria database", "space_group": "P-4m2", "cell": {"a": 4.227, "c": 10.133}, "sites": [["La", "2g", 0, 0.5, 0.2541], ["Ir", "1a", 0, 0, 0], ["Ir", "1b", 0.5, 0.5, 0], ["Ir", "2g", 0, 0.5, 0.6345], ["Ga", "1c", 0.5, 0.5, 0.5], ["Si", "1d", 0, 0, 0.5], ["Si", "2g", 0, 0.5, 0.8741]]}}, "values": {"formation_energy_eV_per_atom": -1.048, "energy_above_hull_meV_per_atom": 21, "cohesive_energy_eV_per_atom": 6.37, "band_gap_eV": 0.0, "states_at_fermi_level_per_eV_per_atom": 0.58, "unenhanced_sommerfeld_coefficient_mJ_per_K2_per_mol_of_atoms": 1.36, "density_g_per_cm3": 11.18, "volume_Å3_per_atom": 17.84, "magnetic_order": "none", "formation_energy_with_spin_orbit_eV_per_atom": -1.04, "band_gap_with_spin_orbit_eV": 0.0, "states_at_fermi_level_with_spin_orbit_per_eV_per_atom": 0.51, "dimensions_of_bonding": 3, "is_polar": false, "nearest_neighbours_Å": {"Ir–Si": 2.43, "Ir–Ga": 2.5, "La–Ir": 3.18}, "neighbours": {"La": "8 Ir (4 at 3.18 and 4 at 3.32 Å), 6 Si at 3.25 Å and 2 Ga at 3.25 Å [1 more Si at 3.83 Å]", "Ir1 and Ir2": "4 Si at 2.45 Å, 4 Ir at 2.97 Å and 4 La at 3.32 Å", "Ir3": "3 Si (1 at 2.43 and 2 at 2.50 Å), 2 Ga at 2.50 Å and 4 La at 3.18 Å", "Ga": "4 Ir at 2.50 Å, 4 Si at 2.97 Å and 4 La at 3.25 Å", "Si1": "4 Ir at 2.50 Å, 4 Ga at 2.97 Å and 4 La at 3.25 Å [distorted cuboctahedron]", "Si2": "5 Ir (1 at 2.43 and 4 at 2.45 Å) and 4 La at 3.25 Å [1 more La at 3.83 Å]"}, "shortest_distances_of_other_pairs_Å": {"Si–Si": 3.9}, "lowest_mixture_of_other_formulas": [{"formula": "LaIr2Si2", "space_group": "I4/mmm", "share_of_atoms": 0.5, "formation_energy_eV_per_atom": -1.125, "structure_is_from": "the Materials Project"}, {"formula": "LaIr2GaSi", "space_group": "P4/nmm", "share_of_atoms": 0.5, "formation_energy_eV_per_atom": -1.013, "structure_is_from": "OQMD"}], "energy_above_that_mixture_meV_per_atom": 21}, "notes_on_the_results": {"notes": ["No lower state came from starting with parallel or opposed spins."]}, "run_times": {"relaxation_and_ground_state": ["The learned potential PET-MAD, first guess at the structure, which DFT may not use (10 atoms): 12 s on 4 vCPUs (AMD EPYC).", "r²SCAN single point, 8 runs (10 atoms): from 11 s (196 k-points, light settings) to 30 s (196 k-points, spin-polarised, light settings) on 4 vCPUs (AMD EPYC), summing to 2.6 min.", "r²SCAN single point, 4 runs (20 atoms, spin-polarised, light settings): from 14 s (98 k-points) to 29 s (108 k-points) on 16 vCPUs (AMD EPYC), summing to 84 s.", "r²SCAN relaxation (10 atoms, 256 k-points, 6 steps): 13 s on 16 vCPUs (AMD EPYC).", "r²SCAN single point with band energies (10 atoms, 256 k-points, bands at 126 k-points): 11 s on 16 vCPUs (AMD EPYC).", "r²SCAN single point with density of states (10 atoms, 147 k-points, 1,176-point k-mesh for the density of states): 22 s on 4 vCPUs (AMD EPYC).", "r²SCAN+SOC single point with density of states (10 atoms, 147 k-points, 1,176-point k-mesh for the density of states): 33 s on 16 vCPUs (AMD EPYC).", "Together these used 50 vCPU-minutes."]}}